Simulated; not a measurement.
{"formula": "K2TlCdCl5", "space_group": "Immm", "property": "refractive index and optical absorption", "method": {"name": "r²SCAN+rVV10 by independent particles, moved to HSE06's gap, without excitons, local fields, phonons or spin–orbit coupling", "program": "dft", "known_error": "In our tests on 54 crystals with direct gaps over 1.2 eV, it missed the refractive index measured below the gap by 3% on average, while Abbe numbers were about a quarter too high, and absorption near the edge was often only half the measured."}, "notes": ["If p, d or f levels of Tl form a band edge, spin–orbit coupling mixes them, which can brighten a weak or forbidden transition, though not one that parity forbids, and can shrink the spread between polarisations.", "The onsets share the error of HSE06's gap. In our tests on ten halides of Tl or Pb, HSE06 without spin–orbit coupling missed the measured gap by 0.3 eV on average, either way.", "In our tests on five halides of Tl or Pb, HSE06's gap with the coupling was 0.4 to 1.0 eV narrower than the measured one.", "Coordinates of k are in the reciprocal axes of the conventional cell.", "The remaining notes are on the crystal's structure and ground state.", "Without spin–orbit coupling, the gap in r²SCAN+rVV10 of a halide of Tl or Pb is typically about 10% too narrow.", "With spin–orbit coupling a gap in r²SCAN+rVV10 is usually too narrow, so it needn't be nearer the real one than the gap without."], "caution": "Some of these results are doubtful; see the notes after them.", "structure": {"cell": {"a": 5.004, "b": 7.23, "c": 14.8}, "sites": [["K", "4i", 0, 0, 0.2948], ["Tl", "2b", 0, 0.5, 0.5], ["Cd", "2d", 0.5, 0, 0.5], ["Cl", "2c", 0.5, 0.5, 0], ["Cl", "8l", 0, 0.2477, 0.1278]], "relaxed_in": "r²SCAN+rVV10", "starting_structure": "a calculated one from the Alexandria database"}, "values": {"refractive_index_at_long_wavelengths": 1.73, "electronic_permittivity": 2.99, "refractive_index_at_589_nm": 1.76, "refractive_index_at_589_nm_by_polarisation": {"along a": 1.78, "along b": 1.76, "along c": 1.74}, "birefringence_at_long_wavelengths": 0.027, "birefringence_at_589_nm": 0.031, "abbe_number": 33, "onset_of_direct_absorption_at_1_per_μm_eV": 5.2, "onset_above_band_gap_eV": 0.02, "onset_of_direct_absorption_at_10_per_μm_eV": 6.01, "direct_absorption_at_589_nm_per_μm": 0, "efficiency_of_an_ideal_solar_cell_0.5_μm_thick_by_direct_absorption_percent": 0.0}, "ground_state": {"method": "r²SCAN+rVV10", "program": "dft", "energy_above_hull_meV_per_atom": 57, "magnetic_order": "none"}, "notes_on_the_results": {"notes": ["Every transition is moved up by 0.84 eV, which makes the least direct gap 5.18 eV, as in HSE06. That is also its band gap.", "The transition across r²SCAN+rVV10's least direct gap, at the zone-boundary point k = (0, 0, 1), is weak: its Kane energy 2|p|²/m is 0.71 eV, as a mean over polarisations (0.00 along a, 2.1 along b and 0.00 along c). The first transition at that point whose mean Kane energy is 1 eV or more lies 0.95 eV higher.", "Some polarisation reaches 1 per μm at 5.18 eV, and at 5.90 eV all of them do, a spread of 0.72 eV. By axis, it is first reached at 5.90 eV along a, 5.18 eV along b and 5.70 eV along c.", "Up to 12 eV, the mean ε₂, smoothed by 0.1 eV, has peaks of 4.4 at 6.7 eV and 4.5 at 9.4 eV.", "Spin–orbit coupling, which is left out, narrows the least direct gap by 0.30 eV, and may move the onsets by as much."]}, "run_times": {"this_property": ["HSE06 single point with band energies (9 atoms, 32 k-points, bands at 3 k-points): 18 s on 16 vCPUs (Intel Xeon).", "r²SCAN+rVV10 single point with independent-particle optics (9 atoms, 64 k-points, 32-point k-mesh for the optics, 91 bands, k·p interpolation between the k-points): 62 s on 4 vCPUs (Intel Xeon).", "r²SCAN+rVV10 single point with independent-particle optics (9 atoms, 64 k-points, 1 k-point for the optics, 24 empty bands): 41 s on 4 vCPUs (Intel Xeon).", "Together these used 12 vCPU-minutes."]}}